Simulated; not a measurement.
{"formula": "CuAuZn2", "space_group": "I-4m2", "property": "relaxed structure and formation energy", "method": {"name": "r²SCAN", "program": "our DFT code", "known_error": "On alloys and other crystals with few anions or none in our tests, it missed measured formation enthalpies by 0.05 eV per atom and volumes by 1.5% on average. Its competing phases and elements may have used any of our builds. Put on one zero, their energies agreed within 0.13 meV per atom in nine of ten, but about one magnetic run in fifty ended in another state."}, "notes": ["A learned potential took the relaxation's first steps, and DFT finished it. No distortion of lower symmetry was looked for, except any that an order of spins or orbitals brings, so the crystal may be unstable against one.", "The values with spin–orbit coupling rest on a further run, with no atom moved. All the others leave it out. In our tests on six compounds, our DFT code and VASP differed by 0.01 eV per atom on average in the coupling's effect on the formation energy.", "The hull is built from a list of measured and predicted phases of these elements, in the same method. Most of those were relaxed by a learned potential and then loosely by DFT, which in a few left the potential's cell as it was.", "In our tests the cohesive energies of 22 transition metals missed by 0.4 eV per atom on average, and a compound carries its elements' errors in proportion.", "The states at the Fermi level are averaged over about 0.1 eV.", "A label such as Zn1 counts that element's sites, in the structure's order.", "The formation energy is relative to fcc Cu, fcc Au and hcp Zn."], "values": {"formation_energy_eV_per_atom": -0.172, "energy_above_hull_meV_per_atom": 0, "cohesive_energy_eV_per_atom": 2.74, "band_gap_eV": 0.0, "states_at_fermi_level_per_eV_per_atom": 0.22, "unenhanced_sommerfeld_coefficient_mJ_per_K2_per_mol_of_atoms": 0.51, "density_g_per_cm3": 11.53, "volume_Å3_per_atom": 14.09, "magnetic_order": "none", "formation_energy_with_spin_orbit_eV_per_atom": -0.185, "band_gap_with_spin_orbit_eV": 0.0, "states_at_fermi_level_with_spin_orbit_per_eV_per_atom": 0.21, "dimensions_of_bonding": 3, "is_polar": false, "nearest_neighbours_Å": {"Au–Zn": 2.65, "Cu–Zn": 2.65}, "neighbours": {"Cu": "8 Zn (4 at 2.65 and 4 at 2.75 Å) and 4 Au at 2.75 Å [cuboctahedron]", "Au": "8 Zn (4 at 2.65 and 4 at 2.75 Å) and 4 Cu at 2.75 Å [cuboctahedron]", "Zn1": "4 Cu at 2.65 Å, 4 Au at 2.75 Å and 4 Zn at 2.75 Å [cuboctahedron]", "Zn2": "4 Au at 2.65 Å, 4 Cu at 2.75 Å and 4 Zn at 2.75 Å [cuboctahedron]"}, "shortest_distances_of_other_pairs_Å": {"Cu–Cu": 3.74, "Au–Au": 3.74}, "lowest_mixture_of_other_formulas": [{"formula": "AuZn", "space_group": "P2_13", "share_of_atoms": 0.5, "formation_energy_eV_per_atom": -0.232, "structure_is_by_analogy": true}, {"formula": "Cu5Zn8", "space_group": "I-43m", "share_of_atoms": 0.342, "formation_energy_eV_per_atom": -0.126, "structure_is_from": "the Materials Project"}, {"formula": "Cu3Zn", "space_group": "I4/mmm", "share_of_atoms": 0.158, "formation_energy_eV_per_atom": -0.076, "structure_is_by_analogy": true}], "energy_above_that_mixture_meV_per_atom": -1}, "measured": ["Measured on Zn2CuAu (Fm-3m): volume 14.26 Å³/atom (diffraction).", "Measured on Zn2CuAu (Fm-3m): volume 14.38 Å³/atom (diffraction)."], "structure": {"cell": {"a": 3.741, "c": 8.053}, "sites": [["Cu", "2a", 0, 0, 0], ["Au", "2c", 0, 0.5, 0.25], ["Zn", "2b", 0, 0, 0.5], ["Zn", "2d", 0, 0.5, 0.75]], "relaxed_in": "r²SCAN", "before_relaxation": {"source": "a calculated one from the Alexandria database", "space_group": "I-4m2", "cell": {"a": 3.815, "c": 8.095}, "sites": [["Cu", "2a", 0, 0, 0], ["Au", "2c", 0, 0.5, 0.25], ["Zn", "2b", 0, 0, 0.5], ["Zn", "2d", 0, 0.5, 0.75]]}}, "notes_on_the_results": {"notes": ["The AuZn in the mixture lies 10 meV per atom below a measured form, which is in space group Pm-3m (COD 1510322).", "Another structure of this formula, one from the Materials Project in space group Pmmn, lies 6 meV per atom above the crystal.", "Another structure of this formula, a measured one (COD 1510118) in space group Fm-3m, lies 15 meV per atom above the crystal.", "The relaxed crystal is itself among the listed phases, one from Alexandria.", "No lower state came from starting with parallel spins."]}, "run_times": {"relaxation_and_ground_state": ["The learned potential PET-MAD, first guess at the structure, which DFT may not use (4 atoms): 12 s on 4 vCPUs (AMD EPYC).", "Our DFT code, r²SCAN single point, 4 runs (4 atoms): from 6 s (600 k-points, light settings) to 10 s (600 k-points, spin-polarised, light settings) on 4 vCPUs (AMD EPYC), summing to 32 s.", "Our DFT code, r²SCAN relaxation (4 atoms, 800 k-points, 9 steps): 17 s on 4 vCPUs (AMD EPYC).", "Our DFT code, r²SCAN relaxation (4 atoms, 3,888 k-points, 6 steps): 16 s on 16 vCPUs (AMD EPYC).", "Our DFT code, r²SCAN single point with band energies (4 atoms, 864 k-points, bands at 336 k-points): 16 s on 4 vCPUs (AMD EPYC).", "Our DFT code, r²SCAN single point with density of states (4 atoms, 3,087 k-points): 20 s on 4 vCPUs (AMD EPYC).", "Our DFT code, r²SCAN+SOC single point with density of states (4 atoms, 3,087 k-points): 21 s on 16 vCPUs (AMD EPYC).", "Together these used 16 vCPU-minutes."]}}